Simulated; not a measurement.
{"formula": "Np4Ru7Ge6", "space_group": "Im-3m", "property": "orbital make-up of the electronic states", "method": {"name": "r²SCAN, with Löwdin's projections of the states", "program": "our DFT code", "known_error": "In our tests on 61 crystals, our DFT code and VASP agreed within 0.05 eV on a centre and 1 point on a share nine times in ten, but another choice of orbitals often changes a share by 10 to 60% of itself, and typically moves a centre by 0.1 eV, or by 0.3 for an early metal's d and 0.7 for a metal's p."}, "notes": ["Our DFT code projects the states on free atoms' orbitals, made orthogonal by Löwdin's method, and our own script averages over energy, so counts and shares are approximate.", "A shell's centre is the mean energy of the middle 80% of its filled states, over all its element's atoms, and its marks are the means around their 10% and 90% points. Its count includes its share of the bonds, so a formally empty shell has one too.", "Energies are from the Fermi level, and states are counted down to −12 eV, or −17 for Np 6d, Ge 4s and Ge 4p. A shell may have gaps between its marks, so its centre is a mean and needn't be a level. Weight in a distant band can pull a mark far out, and the centre too.", "In reality the 5f states of Np are much changed by spin–orbit coupling and by correlation, which are left out, so their figures are only a rough guide.", "Densities of states are of both spins, and are converged to about 5%, except beside narrow peaks and in dips. Those at the Fermi level are averaged over about 0.1 eV, so beside a steep edge they take in its tail.", "The rest of the states lies in shells that aren't named, such as most elements' outer s, or in no orbital, as between the atoms. Most metals' empty p shells aren't projected on, so their neighbours' counts and shares take in part of that weight.", "The d shell of Np is wide enough to take in part of the neighbours' states, so its weight in the filled states and at the Fermi level can be too high.", "The remaining notes are on the crystal's structure and ground state.", "A partly filled 5f shell has several states in r²SCAN, and a calculation can end in one that is up to 0.1 eV per atom above the lowest, with another gap and another ranking of the magnetic orders. In our tests, r²SCAN's volumes for metals with moments on uranium, plutonium or americium ran from 6% too small to 15% too large.", "The ground state's moments on neptunium are the spins alone, without the orbital moments that spin–orbit coupling brings. The real moments on neptunium, and their order, may be quite different, and in many such metals they vanish.", "DFT can miss strong correlation in the 5f bands of neptunium, so the real states at the Fermi level may be quite different.", "r²SCAN can give a metal moments that are too large, or that the real one lacks, and can choose the wrong order."], "values": {"filled_shells": {"Np 6d": {"electrons_per_atom": 2.7, "centre_eV": -3.42, "lower_mark_eV": -8.2, "upper_mark_eV": -0.8}, "Np 5f": {"electrons_per_atom": 4.0, "centre_eV": -1.36, "lower_mark_eV": -2.7, "upper_mark_eV": -0.4}, "Ru 4d": {"electrons_per_atom": 7.2, "centre_eV": -2.65, "lower_mark_eV": -4.8, "upper_mark_eV": -1.0}, "Ge 4s": {"electrons_per_atom": 1.2, "centre_eV": -9.09, "lower_mark_eV": -10.2, "upper_mark_eV": -5.0}, "Ge 4p": {"electrons_per_atom": 2.6, "centre_eV": -3.3, "lower_mark_eV": -5.3, "upper_mark_eV": -0.9}}, "states_at_the_fermi_level_per_eV_per_atom": 0.5, "mean_states_per_eV_per_atom_in_ranges_from_the_fermi_level": {"−1.5 to 0 eV": 1.01, "−0.3 to 0 eV": 0.75, "0 to 0.3 eV": 0.77, "0 to 1.5 eV": 1.06}, "shares_at_the_fermi_level_percent": {"Ru 4d": 39, "Np 5f": 33, "Ge 4p": 12, "Np 6d": 10, "the rest": 5}, "states_at_the_fermi_level_per_eV_per_atom_of_its_element": {"Np 6d": 0.21, "Np 5f": 0.71, "Ru 4d": 0.48, "Ge 4s": 0.004, "Ge 4p": 0.18}}, "structure": {"cell": {"a": 8.321}, "sites": [["Np", "8c", 0.25, 0.25, 0.25], ["Ru", "2a", 0, 0, 0], ["Ru", "12d", 0.25, 0, 0.5], ["Ge", "12e", 0.3117, 0, 0]], "relaxed_in": "r²SCAN", "starting_structure": "a calculated one from the Open Quantum Materials Database"}, "ground_state": {"method": "r²SCAN", "program": "our DFT code", "energy_above_hull_meV_per_atom": 0, "magnetic_order": "ferrimagnetic"}, "notes_on_the_results": {"notes": ["Within 1.5 eV of the Fermi level the density of states, per eV and atom and averaged over about 0.1 eV, is highest (1.81) at −1.15 eV. It stays above half of that from −2.93 to −0.73 eV, which reaches beyond those 1.5 eV. Within 1.5 eV of the Fermi level it is lowest (0.50) at the Fermi level.", "The remaining notes are on the crystal's structure and ground state.", "Spin–orbit coupling takes the ground state's density of states at the Fermi level from 0.50 to 0.62 per eV per atom."]}, "run_times": {"this_property": ["Our DFT code, r²SCAN single point with density of states (17 atoms, 6×6×6 k-mesh, 11×11×11 k-mesh for the density of states, spin-polarised): 59 s on 16 vCPUs (AMD EPYC)."]}}